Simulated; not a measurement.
{"formula": "HfI4", "space_group": "C2/c", "property": "refractive index and optical absorption", "method": {"name": "r²SCAN+rVV10 by independent particles, moved to HSE06's gap, without excitons, local fields, phonons or spin–orbit coupling", "program": "dft", "known_error": "In our tests on 54 crystals with direct gaps over 1.2 eV, it missed the refractive index measured below the gap by 3% on average, while Abbe numbers were about a quarter too high, and absorption near the edge was often only half the measured."}, "notes": ["Local fields would lower the index and the absorption most for light polarised perpendicular to its chains. If p, d or f levels of I form a band edge, spin–orbit coupling mixes them, which can brighten a weak or forbidden transition, though not one that parity forbids.", "The onsets share the error of HSE06's gap. In our tests on 150 semiconductors to which it gave 1 to 4 eV, HSE06 missed the measured gap by 0.3 eV on average, and was up to about 1 eV too narrow in ionic ones.", "The remaining notes are on the crystal's structure and ground state.", "The gap of a halide in r²SCAN+rVV10 is typically 25 to 35% too narrow, by our tests.", "With spin–orbit coupling a gap in r²SCAN+rVV10 is usually too narrow, so it needn't be nearer the real one than the gap without."], "caution": "Some of these results are doubtful; see the notes after them.", "structure": {"cell": {"a": 11.801, "b": 11.813, "c": 12.918, "beta": 116.36}, "sites": [["Hf", "8f", 0.0772, 0.1385, 0.1248], ["I", "8f", 0.0535, 0.3658, 0.115], ["I", "8f", 0.0633, 0.1161, 0.6201], ["I", "8f", 0.1742, 0.1172, 0.37], ["I", "8f", 0.1898, 0.3759, 0.8645]], "relaxed_in": "r²SCAN+rVV10", "starting_structure": "a measured one from the Crystallography Open Database"}, "values": {"refractive_index_at_long_wavelengths": 2.29, "electronic_permittivity": 5.26, "refractive_index_at_589_nm": 2.48, "refractive_index_at_589_nm_by_polarisation": {"nearly perpendicular to the ab plane": 2.42, "along b": 2.5, "at 9° from a": 2.51}, "birefringence_at_long_wavelengths": 0.061, "birefringence_at_589_nm": 0.084, "abbe_number": 8.0, "onset_of_direct_absorption_at_1_per_μm_eV": 3.02, "onset_above_band_gap_eV": 0.16, "onset_of_direct_absorption_at_10_per_μm_eV": 3.21, "direct_absorption_at_589_nm_per_μm": 0, "efficiency_of_an_ideal_solar_cell_0.5_μm_thick_by_direct_absorption_percent": 4.5}, "ground_state": {"method": "r²SCAN+rVV10", "program": "dft", "energy_above_hull_meV_per_atom": 0, "magnetic_order": "none"}, "notes_on_the_results": {"notes": ["Every transition is moved up by 0.55 eV, which makes the least direct gap 2.86 eV, as in HSE06. That is also its band gap.", "The transition across r²SCAN+rVV10's least direct gap, at Γ, is forbidden or nearly so: its Kane energy 2|p|²/m is under 0.01 eV. The first transition at that point whose mean Kane energy is 1 eV or more lies 0.44 eV higher.", "The polarisations' onsets lie close together: their spread, from where one reaches 1 per μm to where all do, is 0.03 eV.", "Up to 10 eV, the mean ε₂, smoothed by 0.1 eV, has peaks of 7.9 at 3.8 eV, 4.8 at 5.5 eV and 6.7 at 8.1 eV.", "Sunlight (AM1.5G) offers 2.7 mA/cm² above the band gap of 2.86 eV, of which a film 500 nm thick on a mirror, with no reflection at its front, absorbs 1.9. With only the radiative loss of a perfect absorber with that gap, a film's efficiency would be 4.5%.", "Spin–orbit coupling, which is left out, narrows the least direct gap by 0.31 eV, and may move the onsets by as much. The Abbe number would be lower, with the edge so near to blue light. A solar cell's efficiency could be far from this one.", "The remaining notes are on the crystal's structure and ground state.", "The ground state's band edges weren't searched for again with spin–orbit coupling, so its gap with that may be too wide."]}, "run_times": {"this_property": ["HSE06 single point with band energies (20 atoms, 12 k-points, bands at 5 k-points): 43 s on 32 vCPUs (AMD EPYC).", "r²SCAN+rVV10 single point with independent-particle optics (20 atoms, 30 k-points, 342 bands, k·p interpolation between the k-points): 90 s on 16 vCPUs (AMD EPYC).", "r²SCAN+rVV10 single point with independent-particle optics (20 atoms, 30 k-points, 1 k-point for the optics, 64 empty bands): 41 s on 16 vCPUs (AMD EPYC).", "Together these used 58 vCPU-minutes."]}}